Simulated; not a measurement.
{"formula": "AgMnCr4S8", "space_group": "F-43m", "property": "relaxed structure and formation energy", "method": {"name": "r²SCAN", "program": "dft", "known_error": "On magnetic metals in our tests, it missed measured formation enthalpies by 0.08 eV per atom and volumes by 2% on average. Its competing phases and elements may have used any of our builds. Put on one zero, their energies agreed within 0.13 meV per atom in nine of ten, but about one magnetic run in fifty ended in another state."}, "notes": ["A learned potential took the relaxation's first steps, and DFT finished it. No distortion of lower symmetry was looked for, except any that an order of spins or orbitals brings, so the crystal may be unstable against one.", "The hull is built from a list of measured and predicted phases of these elements, in the same method. Most of those were relaxed by a learned potential and then loosely by DFT, which in a few left the potential's cell as it was.", "In our tests the cohesive energies of 22 transition metals missed by 0.4 eV per atom on average, and a compound carries its elements' errors in proportion.", "The states at the Fermi level are averaged over about 0.1 eV.", "A label such as S1 counts that element's sites, in the structure's order.", "Our list of phases has no other structure of this formula, so none was compared.", "Without a U, r²SCAN can turn an insulating sulfide or selenide with moments into a metal, as r²SCAN did GaV₄S₈ in our tests, though most such metals had no gap in HSE06 either.", "r²SCAN can give a metal moments that are too large, or that the real one lacks, and can choose the wrong order."], "caution": "Some of these results are doubtful; see the notes after them.", "values": {"formation_energy_eV_per_atom": -0.953, "energy_above_hull_meV_per_atom": 0, "cohesive_energy_eV_per_atom": 4.07, "band_gap_eV": 0.0, "states_at_fermi_level_per_eV_per_atom": 0.34, "unenhanced_sommerfeld_coefficient_mJ_per_K2_per_mol_of_atoms": 0.81, "density_g_per_cm3": 4.01, "volume_Å3_per_atom": 18.56, "magnetic_order": "ferromagnetic", "kind_of_order_is_decided_in_this_method": true, "net_moment_μB_per_formula_unit": 16.0, "dimensions_of_bonding": 3, "is_polar": false, "nearest_neighbours_Å": {"Cr–S": 2.38, "Mn–S": 2.38, "Ag–S": 2.44}, "neighbours": {"Ag": "4 S at 2.44 Å [AgS₄ tetrahedron]", "Mn": "4 S at 2.38 Å [MnS₄ tetrahedron]", "Cr": "6 S (3 at 2.38 and 3 at 2.45 Å) [CrS₆ octahedron, angles 84 to 96°]", "S1": "1 Mn at 2.38 Å and 3 Cr at 2.45 Å", "S2": "3 Cr at 2.38 Å and 1 Ag at 2.44 Å"}, "shortest_distances_of_other_pairs_Å": {"Cr–Cr": 3.53}, "lowest_mixture_of_other_formulas": [{"formula": "AgMn3Cr8S16", "space_group": "R3m", "share_of_atoms": 0.667, "formation_energy_eV_per_atom": -1.031, "structure_is_by_analogy": true}, {"formula": "AgCrS2", "space_group": "R-3m", "share_of_atoms": 0.191, "formation_energy_eV_per_atom": -0.744, "structure_is_by_analogy": true}, {"formula": "Cr2S3", "space_group": "R-3", "share_of_atoms": 0.119, "formation_energy_eV_per_atom": -1.044, "structure_is_from": "the Materials Project"}, {"formula": "S", "share_of_atoms": 0.024}], "energy_above_that_mixture_meV_per_atom": 0}, "structure": {"cell": {"a": 10.129}, "sites": [["Ag", "4a", 0, 0, 0], ["Mn", "4c", 0.25, 0.25, 0.25], ["Cr", "16e", 0.6267, 0.6267, 0.6267], ["S", "16e", 0.3855, 0.3855, 0.3855], ["S", "16e", 0.8611, 0.8611, 0.8611]], "relaxed_in": "r²SCAN", "before_relaxation": {"source": "a calculated one, made by putting other elements into a structure from the Materials Project or the Crystallography Open Database and relaxing it with the learned potential PET-OMat", "space_group": "F-43m", "cell": {"a": 10.126}, "sites": [["Ag", "4a", 0, 0, 0], ["Mn", "4c", 0.25, 0.25, 0.25], ["Cr", "16e", 0.627, 0.627, 0.627], ["S", "16e", 0.3853, 0.3853, 0.3853], ["S", "16e", 0.8603, 0.8603, 0.8603]]}}, "notes_on_the_results": {"notes": ["Through its 4 S, Ag shares corners with 12 Cr. Through its 4 S, Mn shares corners with 12 Cr. Through its 6 S, Cr shares edges with 6 Cr, and corners with 3 Ag and 3 Mn.", "The formation energy is relative to fcc Ag, antiferromagnetic δ-Mn (lower in r²SCAN than its usual form), antiferromagnetic bcc Cr and orthorhombic S₈.", "The AgCrS₂ in the mixture lies 14 meV per atom below a measured form, which is in space group R3m (COD 1534298).", "The relaxed crystal is itself among the listed phases, one built by analogy with a form of ZnMnCr₄S₈.", "The Mn ions lie on a symmetry axis and, by a rough count from the net moment, may have their d level partly filled, and no run started from a Jahn–Teller distortion that alternates from ion to ion. So r²SCAN could have missed a gap that needs such a distortion, or an order of the orbitals or charges.", "Its Fermi level lies about 0.3 eV below a gap of about 1.1 eV, with 1 hole between them for every 14 atoms."]}, "run_times": {"relaxation_and_ground_state": ["The learned potential PET-OMat, first guess at the structure, which DFT may not use (14 atoms): 11 s on 4 vCPUs (AMD EPYC).", "r²SCAN single point, 4 runs (14 atoms, spin-polarised): from 16 s (4×4×4 k-mesh) to 37 s (7×7×7 k-mesh) on 4 vCPUs (AMD EPYC), summing to 1.7 min.", "r²SCAN single point, 9 runs (spin-polarised): from 14 s (14 atoms, 6×6×6 k-mesh, light settings) to 46 s (28 atoms, 245 k-points) on 16 vCPUs, summing to 5.0 min.", "r²SCAN relaxation, 2 runs (spin-polarised): 14 s (14 atoms, 6×6×6 k-mesh, 5 steps) and 43 s (28 atoms, 72 k-points, 4 steps) on 16 vCPUs (AMD EPYC).", "r²SCAN single point with band energies, 3 runs (14 atoms, 7×7×7 k-mesh, spin-polarised): from 8 s (bands at 9 k-points) to 16 s (bands at 47 k-points) on 16 vCPUs (AMD EPYC), summing to 36 s.", "Together these used 1.9 vCPU-hours."]}}